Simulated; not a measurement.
{"formula": "Ag2In2Bi", "space_group": "P4/mbm", "property": "orbital make-up of the electronic states", "method": {"name": "r²SCAN, with Löwdin's projections of the states", "program": "our DFT code", "known_error": "In our tests on 61 crystals, our DFT code and VASP agreed within 0.05 eV on a centre and 1 point on a share nine times in ten, but another choice of orbitals often changes a share by 10 to 60% of itself, and typically moves a centre by 0.1 eV, or by 0.3 for an early metal's d and 0.7 for a metal's p."}, "notes": ["Our DFT code projects the states on free atoms' orbitals, made orthogonal by Löwdin's method, and our own script averages over energy, so counts and shares are approximate.", "A shell's centre is the mean energy of the middle 80% of its filled states, over all its element's atoms, and its marks are the means around their 10% and 90% points. Its count includes its share of the bonds, so a formally empty shell has one too.", "Energies are from the Fermi level, and states are counted down to −12 eV, or −17 for In 5s, In 5p, Bi 6s and Bi 6p. A shell may have gaps between its marks, so its centre is a mean and needn't be a level. Weight in a distant band can pull a mark far out, and the centre too.", "Densities of states are of both spins, and are converged to about 5%, except beside narrow peaks and in dips. Those at the Fermi level are averaged over about 0.1 eV, so beside a steep edge they take in its tail.", "The rest of the states lies in shells that aren't named, such as most elements' outer s, or in no orbital, as between the atoms. Most metals' empty p shells aren't projected on, so their neighbours' counts and shares take in part of that weight.", "These states are calculated without spin–orbit coupling, which would split Bi 6p and In 5p."], "values": {"filled_shells": {"Ag 4d": {"electrons_per_atom": 9.8, "centre_eV": -5.23, "lower_mark_eV": -6.0, "upper_mark_eV": -4.4}, "In 5s": {"electrons_per_atom": 1.5, "centre_eV": -4.92, "lower_mark_eV": -7.7, "upper_mark_eV": -0.9}, "In 5p": {"electrons_per_atom": 1.9, "centre_eV": -3.56, "lower_mark_eV": null, "upper_mark_eV": -0.7}, "Bi 6s": {"electrons_per_atom": 1.9, "centre_eV": -10.74, "lower_mark_eV": -12.2, "upper_mark_eV": -4.4}, "Bi 6p": {"electrons_per_atom": 3.1, "centre_eV": -2.89, "lower_mark_eV": -6.6, "upper_mark_eV": -0.6}}, "states_at_the_fermi_level_per_eV_per_atom": 0.37, "mean_states_per_eV_per_atom_in_ranges_from_the_fermi_level": {"−1.5 to 0 eV": 0.39, "−0.3 to 0 eV": 0.32, "0 to 0.3 eV": 0.42, "0 to 1.5 eV": 0.42}, "shares_at_the_fermi_level_percent": {"In 5p": 33, "Bi 6p": 30, "In 5s": 17, "Ag 4d": 5, "Bi 6s": 2, "the rest": 14}, "states_at_the_fermi_level_per_eV_per_atom_of_its_element": {"Ag 4d": 0.045, "In 5s": 0.15, "In 5p": 0.3, "Bi 6s": 0.036, "Bi 6p": 0.56}}, "structure": {"cell": {"a": 8.208, "c": 3.475}, "sites": [["Ag", "4g", 0.1242, 0.6242, 0], ["In", "4h", 0.3285, 0.8285, 0.5], ["Bi", "2a", 0, 0, 0]], "relaxed_in": "r²SCAN", "starting_structure": "a calculated one from the Alexandria database"}, "ground_state": {"method": "r²SCAN", "program": "our DFT code", "energy_above_hull_meV_per_atom": 143, "magnetic_order": "none"}, "notes_on_the_results": {"notes": ["Part of In 5p lies far down, among the s bands, which pull its lower mark down to −8.5 eV, so that isn't given as a value.", "Within 1.5 eV of the Fermi level the density of states, per eV and atom and averaged over about 0.1 eV, is highest (0.51) at +1.05 eV. Within 1.5 eV of the Fermi level it is lowest (0.28) at the lower end of that range."]}, "run_times": {"this_property": ["Our DFT code, r²SCAN single point with density of states (10 atoms, 250 k-points, 1,216-point k-mesh for the density of states): 41 s on 16 vCPUs (Intel Xeon)."]}}